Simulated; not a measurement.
{"formula": "Mg2Sc3VS8", "space_group": "R-3m", "property": "band gap and magnetic moments under pressure", "method": {"name": "r²SCAN, from cells of slightly less and more volume with the shape and atoms relaxed, at 0 K", "program": "dft", "known_error": "In our tests of r²SCAN on nine mostly stiff crystals without moments, the gap's dE/d ln V was on average 1.0 eV from the measured one and its dE/dP 7 meV per GPa, though a soft crystal's error per GPa can be many times that, and those tests say nothing of a magnet's slopes."}, "notes": ["The remaining notes are on the crystal's structure and ground state.", "r²SCAN can choose the wrong magnetic order, or give one to a crystal that really has none."], "caution": "The crystal's structure or ground state is in some doubt; see the notes after the results.", "values": {"gap_slope_with_pressure_meV_per_GPa": -21.3, "gap_slope_with_log_volume_eV": 1.65, "least_direct_gap_slope_with_log_volume_eV": 1.15, "log_moment_slope_with_log_volume": 0.19, "hydrostatic_bulk_modulus_GPa": 77.4}, "structure": {"cell": {"a": 7.487, "c": 18.202}, "sites": [["Mg", "6c", 0, 0, 0.3749], ["Sc", "9d", 0.5, 0, 0.5], ["V", "3a", 0, 0, 0], ["S", "6c", 0, 0, 0.2422], ["S", "18h", 0.1532, 0.8468, 0.0825]], "relaxed_in": "r²SCAN", "starting_structure": "a calculated one from the Materials Project"}, "ground_state": {"method": "r²SCAN", "program": "dft", "energy_above_hull_meV_per_atom": 25, "band_gap_eV": 0.66, "magnetic_order": "antiferromagnetic"}, "notes_on_the_results": {"notes": ["With 2% less and more volume (steps of 0.02 in ln V), and the shape and atoms relaxed, in the same magnetic order, the pressure changes by +1.61 and −1.48 GPa, which is a bulk modulus of 77.4 GPa. Each 1% of volume changes a by 0.32% and c by 0.35%.", "The r²SCAN gap changes by −34 meV when squeezed and by +32 meV when stretched, so dE/d ln V is 1.65 eV and dE/dP is −21.3 meV per GPa.", "The least direct gap changes by −23 meV when squeezed and by +23 meV when stretched, so its dE/d ln V is 1.15 eV and its dE/dP is −14.8 meV per GPa.", "The integral of the spin density's size, which is 0.17 μB per atom, changes by −0.38% when squeezed and by +0.39% when stretched, so d ln m/d ln V is 0.19.", "The remaining notes are on the crystal's structure and ground state.", "In its magnetic order, a distortion strains the crystal by up to 0.4% and shifts atoms by up to 0.01 Å, which is averaged out in the structure that is given.", "Without a U, the gap in r²SCAN of a compound with moments on an open d shell can be several times too narrow."]}, "run_times": {"this_property": ["r²SCAN relaxation in a fixed cell, 7 runs (28 atoms, 72 k-points, spin-polarised): from 47 s (1 step) to 98 s (4 steps) on 16 vCPUs (AMD EPYC), summing to 8.7 min.", "r²SCAN single point with band energies, 3 runs (28 atoms, 72 k-points, bands at 40 k-points, spin-polarised): 48 to 54 s each on 16 vCPUs (AMD EPYC), summing to 2.6 min.", "Together these used 3.0 vCPU-hours."]}}